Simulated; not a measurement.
{"property": "XPS core-level shifts at a defect", "host": "bulk 2H-WSe₂", "formula": "WSe2", "space_group": "P6_3/mmc", "defect": "Re on a site of W", "symbol": "Re_W(-1)", "charge": -1, "series": ["Core-level shifts of Re in bulk 2H-WSe₂", "Core-level shifts of the host's atoms around a guest on a site of W in bulk 2H-WSe₂"], "method": "Every value is calculated by DFT, and not measured, in the plane-wave PAW program VASP 6.6.1. The cell has 120 sites, on the measured lattice (Schutte et al., Journal of Solid State Chemistry, 1987, doi:10.1016/0022-4596(87)90057-0), with one mean-value k-point, a cutoff of 320 eV and the PAW files Re_pv, Se_GW and W_sv. The start is the lowest state of this charge in an earlier search of many sites, shapes and spins, in r²SCAN and HSE06. Its relaxation is in the meta-GGA r²SCAN, as a closed shell. That state's bonds, charges and core levels are used to choose at most three atoms, within 5.5 Å of the defect. On that structure, r²SCAN, the screened hybrid HSE06 and the GGA PBEsol give each one's binding energy as the difference of two total energies (ΔSCF), without and with a whole core hole. Its electron leaves the cell, the valence electrons relax, and the atoms and the other core electrons are held. The hole has no spin, and there is no spin–orbit coupling. Such an energy holds a constant of the PAW file, so only its shift is given, from a reference in the same supercell. Our own code aligns each cell with the perfect one by its far atoms' core levels, and takes out the potential of a charged defect's images, as Kumagai and Oba's point charges (Phys. Rev. B 89, 195205) in the crystal's calculated static permittivity. Bader charges are from critic2, with the smooth valence density summed in the whole density's basins, so they can differ from all-electron ones. The warm-ups start from neutral atoms' density, which in a charged cell draws a harmless warning from VASP's mixer (BRMIX).", "definitions": "A positive shift is to a higher binding energy. It's that between two peaks of one sample, with one Fermi level, in the limit of few defects. A defect that moves the Fermi level also moves all the peaks together, which isn't counted. A charged defect's own potential is counted, with no screening by free carriers or by a nearby defect of the other sign. The initial-state part is from the Kohn–Sham core level in the ground state, and the screening part is the rest, which is negative where the electrons screen the hole better than at the reference. The final state is the one that an SCF with a closed shell reached, and there are no satellites, widths or intensities. Few atoms lie beside a dilute defect, so a shift doesn't show that its peak could be seen. A small v is a vacancy.", "lab_check": "This method missed its lab check, whose mark was a mean miss of 25%. On 36 shifts of a host's atom with one or two known bonds changed, r²SCAN's mean miss was 0.63 eV, or 56% of the measured shifts' mean size (59% in HSE06 and 52% in PBEsol). Of the 34 that were measured at 0.3 eV or more, it gave 33 the right sign and 1 almost no shift, but it gave the smaller shift of Si–H in silicon the wrong sign. All are lines of O, C, Si, Ge or As, so no metal's line was checked, and none was measured at a lone defect in a bulk crystal. They are of the same bond at a surface, at an interface or in a film, where its strain, screening and charge differ. Our shift was too large in 13 of the 14 where our defect was charged (mostly O–H), and too small in 15 of the 22 where it was neutral. On 6 shifts between two forms of a guest, mostly in heavily doped or implanted samples, r²SCAN's mean miss was 2.55 eV (89%), with every sign right. Most of that miss is from two shifts in SiO₂ between forms of opposite charge, which it made about 2.5 times too large.", "known_error": "In our tests in r²SCAN, a cell about twice as large moved 35 shifts at 16 charged defects by a mean 0.02 eV (1.5% of their mean size) and at most 0.08, and 12 shifts at 6 neutral ones by a mean 0.04 eV (6%) and at most 0.15, at a deep defect in silicon. A cutoff of 600 eV with harder PAW files for the light elements moved 20 shifts by a mean 0.01 eV (0.7%). Like atoms' core levels in the perfect cells differ by up to 0.04 eV, and mostly by under 0.01, so a shift of under 0.1 eV means little. Searching 61 defects again, with three times the random moves, found a lower state at 7 of their 183 stable charges (4%).", "notes": ["Re's PAW file holds its 5s shell frozen. It wasn't tested, but in our tests on gas molecules such files made Hf's, Ta's and Pt's 4f shifts 20, 16 and 3% larger than all-electron ΔSCF's in PySCF."], "lines": [{"line": "Re 4f", "atom": "Re1", "which": "the defect's own Re", "neighbours_in_r²SCAN": "6 Se at 2.46 to 2.55 Å and 2 W at 3.01 to 3.02 Å", "Bader_charge_in_r²SCAN_e": 0.56, "against": "the line of Re_W(+1) in the same crystal", "shift_eV": {"r²SCAN": -1.47, "PBEsol": -1.35}, "no_value": {"HSE06": "With the core hole, the electrons didn't pass our tests of convergence."}, "agreement_between_methods": "The two methods agree on the sign. They span 0.12 eV, or 9% of their mean size.", "parts_in_r²SCAN_eV": {"initial_state": -1.45, "screening": -0.02}, "alignment_and_images_included_in_r²SCAN_eV": -0.48, "reference_sites_in_r²SCAN": [{"neighbours": "6 Se at 2.51 Å", "Bader_charge_e": 0.58}]}, {"line": "Se 3d", "atom": "Se4", "which": "the Se whose bonds the defect changes most, or one of several such, which is on or near a site of its own, 2.5 Å from the nearest part of the defect", "neighbours_in_r²SCAN": "2 W at 2.52 to 2.56 Å and 1 Re at 2.55 Å", "Bader_charge_in_r²SCAN_e": -0.5, "against": "the line of Se in the perfect crystal", "shift_eV": {"r²SCAN": -0.47, "HSE06": -0.54, "PBEsol": -0.39}, "agreement_between_methods": "The three methods agree on the sign. They span 0.15 eV, or 32% of their mean size.", "parts_in_r²SCAN_eV": {"initial_state": -0.35, "screening": -0.12}, "alignment_and_images_included_in_r²SCAN_eV": -0.25, "reference_sites_in_r²SCAN": [{"neighbours": "3 W at 2.52 Å", "Bader_charge_e": -0.54}]}, {"line": "W 4f", "atom": "W12", "which": "of the W at and around the defect, the one with the largest initial-state shift, which is on or near a site of its own, 3.6 Å from the nearest part of the defect", "neighbours_in_r²SCAN": "6 Se at 2.51 to 2.56 Å", "Bader_charge_in_r²SCAN_e": 1.07, "against": "the line of W in the perfect crystal", "shift_eV": {"r²SCAN": -0.65, "HSE06": -0.73, "PBEsol": -0.56}, "agreement_between_methods": "The three methods agree on the sign. They span 0.17 eV, or 26% of their mean size.", "parts_in_r²SCAN_eV": {"initial_state": -0.54, "screening": -0.11}, "alignment_and_images_included_in_r²SCAN_eV": -0.23, "reference_sites_in_r²SCAN": [{"neighbours": "6 Se at 2.52 Å", "Bader_charge_e": 1.08}]}], "structure_in_r²SCAN": {"shape": "One Re lies on a 6-fold site of W, with 6 Se at 2.46 to 2.55 Å and 2 W at 3.01 to 3.02 Å.", "largest_force_eV_per_Å": 0.04, "triplet_above_the_closed_shell_at_this_structure_and_k_point_eV": 0.26, "nearest_and_most_shifted_atoms": {"columns": "atom, x, y and z (Å from the defect's middle), Bader charge (e), and initial-state shift (eV; Re 4f, Se 3d and W 4f) from its own site in the perfect crystal, or for one of the defect's own atoms from its reference", "rows": ["Re1 0.000 0.000 0.000 +0.56 -1.45", "Se2 -1.484 0.854 -1.769 -0.46 -0.23", "Se3 -1.484 0.854 1.771 -0.46 -0.24", "Se4 0.295 -1.959 -1.600 -0.50 -0.35", "Se5 0.295 -1.959 1.601 -0.50 -0.35", "Se6 1.850 0.722 -1.598 -0.49 -0.34", "Se7 1.851 0.722 1.598 -0.49 -0.34", "W8 -1.429 2.651 0.001 +1.07 -0.27", "W9 -3.021 -0.085 0.002 +1.08 -0.24", "W10 -1.383 -2.956 0.001 +1.11 -0.21", "W11 1.880 2.673 0.000 +1.12 -0.21", "W12 1.983 -3.038 0.001 +1.07 -0.54", "W13 3.632 -0.197 0.001 +1.06 -0.54", "Se14 0.237 3.618 -1.664 -0.56 -0.27", "Se15 0.238 3.618 1.665 -0.56 -0.27", "Se16 -3.029 -2.012 -1.662 -0.56 -0.26", "Se17 1.878 -4.878 -1.703 -0.56 -0.29", "Se18 1.879 -4.878 1.706 -0.55 -0.29"]}, "references": {"Re_W(+1)": "One Re lies on a 6-fold site of W, with 6 Se at 2.51 Å."}, "primitive_cell_Å": ["3.2820 0.0000 0.0000", "-1.6410 2.8423 0.0000", "0.0000 0.0000 12.9600"], "supercell_matrix": [[0, -4, 0], [1, 0, 1], [-5, -3, 0]], "nearest_image_Å": 13.1}, "run_times": ["r²SCAN relaxation in VASP, with core levels and a triplet's single point, 2 runs (120 atoms): 576 to 793 s each on 16 vCPUs (AMD EPYC).", "r²SCAN relaxation of the perfect cell in VASP, with core levels (120 atoms): 341 s on 16 vCPUs (AMD EPYC).", "r²SCAN single point in VASP, and its Bader charges in critic2, 3 runs (120 atoms): 173 to 321 s each on 16 vCPUs (AMD EPYC, Intel Xeon).", "r²SCAN single points without a core hole and with each, in VASP, from a semilocal warm-up, 4 runs (120 atoms): 311 to 1,001 s each on 16 vCPUs (AMD EPYC, Intel Xeon).", "HSE06 single point without a core hole, in VASP, from a semilocal warm-up, 3 runs (120 atoms): 1,001 to 1,504 s each on 16 vCPUs (AMD EPYC).", "HSE06 single point with a core hole, in VASP, from a semilocal warm-up, 6 runs (120 atoms): 812 to 14,007 s each on 16 vCPUs (AMD EPYC).", "PBEsol single points without a core hole and with each, in VASP, from a semilocal warm-up, 4 runs (120 atoms): 219 to 1,158 s each on 16 vCPUs (AMD EPYC, Intel Xeon).", "PBEsol single point without a core hole, in VASP, from a semilocal warm-up (120 atoms): 109 s on 16 vCPUs (AMD EPYC)."]}